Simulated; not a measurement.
{"formula": "Na6CdCl8", "space_group": "Fm-3m", "property": "point defect", "of": {"defect": "Fe on Cd's site"}, "method": {"name": "r²SCAN supercell at one k-point, searched from several starting structures in PBEsol, corrected for its size, and set against HSE06's band edges", "program": "VASP 6.6.1, with our DFT code for the band edges and the permittivity, and pydefect 0.10.1 for the correction", "known_error": "Twenty-nine levels of Ti to Cu, nearly all in tetrahedral semiconductors, were 0.2 eV from measured ones on average, but both in gaps of over 3.5 eV were 0.8 too high; formation energies were 0.5 eV off for Schottky and Frenkel pairs, nearly all in halides, and a like calculation of neutral oxygen vacancies was 0.8 eV off."}, "notes": ["An electron that might trap itself beside it wasn't sought. Only the nearest neighbours are listed, so longer bonds may be left out.", "The remaining notes are on the crystal's structure and ground state.", "The gap of a halide in r²SCAN is typically 25 to 35% too narrow, by our tests."], "caution": "Some of these results are doubtful; see the notes after them.", "values": {"stable_charges": null, "transition_levels": null, "formation_energy_with_fermi_level_at_valence_band_top_eV": null, "formation_energy_with_fermi_level_in_mid_gap_eV": null}, "structure": {"cell": {"a": 11.217}, "sites": [["Na", "24d", 0, 0.25, 0.25], ["Cd", "4a", 0, 0, 0], ["Cl", "8c", 0.25, 0.25, 0.25], ["Cl", "24e", 0.2361, 0, 0]], "relaxed_in": "r²SCAN", "starting_structure": "a calculated one from the Materials Project"}, "ground_state": {"method": "r²SCAN", "program": "our DFT code", "energy_above_hull_meV_per_atom": 0, "magnetic_order": "none"}, "notes_on_the_results": {"notes": ["Charges from +4 to −4 were calculated, in a supercell of 60 atoms whose images lie 11.2 Å apart. There, at one mean-value k-point, away from Γ, VASP relaxed 43 defect structures with PBEsol, and then, with r²SCAN, the best at each charge that the defect held. A relaxation stops, often at its first step in the second functional, once it is predicted to gain under 4 meV more in the first or 8 meV in the second, and that gain is counted. One that runs out of steps may have up to 50 meV left. The size correction (after Kumagai and Oba) uses a static permittivity of 5.4.", "The band edges are HSE06's, by our DFT code, 5.6 eV apart. Aligned by the mean electrostatic potential, HSE06's valence-band top lies 0.55 eV below r²SCAN's, and its conduction-band bottom 0.19 eV above r²SCAN's, whose gap is 4.86 eV with the supercell's settings. Unless it is said below, a deep level stays put while those edges move, so its depth changes by that edge's shift.", "The defect's levels aren't settled, since at a charge of +4, +3 and −2 a run didn't finish or didn't settle, and at a charge of −4 the whole cell rearranged. Started from the same rearrangement, the perfect supercell gains nothing that matters in PBEsol, so the rearrangement is the defect's own, and reaches too far for this cell.", "The study goes on without counting those runs of the defect, so none of the numbers below is settled. That leaves no calculated state at a charge of +3 and −4, though one there may be stable. It may lie far lower, so any formation energy below may be far too high, and any charge beyond those that were calculated is a guess. As the Fermi level rises through the gap, the defect's charge goes from +1 to 0, then −1. (+1/0) lies 2.12 eV above the valence-band top and 3.48 eV below the conduction-band bottom. (0/−1) lies 5.36 eV above the valence-band top and 0.24 eV below the conduction-band bottom.", "At a charge of 0, with four unpaired electrons and 94% of the atoms' spin on one Fe, it has 6 Cl at 2.48 to 2.54 Å, where Cd had 6 Cl at 2.65 Å. At a charge of −1, with three unpaired electrons and 95% of the atoms' spin on one Fe, it has 6 Cl at 2.61 to 2.64 Å, where Cd had 6 Cl at 2.65 Å. At a charge of +1, with five unpaired electrons and 85% of the atoms' spin on one Fe, it has 6 Cl at 2.41 Å, where Cd had 6 Cl at 2.65 Å.", "Formation energy, not settled: −0.04 eV with the Fermi level in mid-gap (−2.16 eV at the valence-band top and −0.28 eV at the conduction-band bottom), under the conditions of growth that favour the defect most, with chemical potentials, counted from the elements at 0 K, of −0.90 eV for Fe and −1.83 eV for Cd, in equilibrium with solid Na₆FeCl₈ from the Materials Project. Where the energy is below zero, the defect would form until it had moved the Fermi level.", "At a charge of +1 the defect can capture an electron from the conduction-band bottom, which frees 3.48 eV. Its luminescence isn't settled, since its levels aren't, so these numbers are only for information. The atoms then move, by 2.1 amu^½ Å in mass-weighted distance, and give 0.80 eV to phonons, so the emission peaks at 2.68 eV. Of that relaxation, 0.38 eV is the correction for the cell's size, mostly for the ions' polarisation beyond it. The motion and its forces are only those within the cell. By the forces that set off that motion, the phonons' mean energy is 29 meV, and so the Huang–Rhys factor is 27. That makes the band 0.36 eV wide at half its height in the cold, and 0.50 eV at 300 K. The two states' parabolas cross 2.3 eV up, which is the classical barrier to capture without light. Any error in HSE06's gap passes into these energies.", "At a charge of +4, +3, −1, −2 and −4 at least one starting structure didn't settle, or rearranged the whole cell, and is left out. Where Fe has a partly filled d or f shell, its levels are less sure, since r²SCAN misplaces such a shell.", "These further numbers aren't settled. A state at a charge of −4 isn't counted, since the whole cell rearranged. If it is counted, then by r²SCAN's own states, at +4, +2, +1, 0, −1, −2, −3 and −4, the uncounted state at a charge of −4 misses being stable by 1.69 eV."]}, "run_times": {"this_property": ["Our DFT code, r²SCAN single point (15 atoms, 3×3×3 k-mesh): 8 s on 4 vCPUs (AMD EPYC).", "Our DFT code, HSE06 single point (15 atoms, 16 k-points): 18 s on 16 vCPUs (AMD EPYC).", "Our DFT code, r²SCAN single point with band energies (15 atoms, 4×4×4 k-mesh, bands at 4 k-points): 8 s on 4 vCPUs (AMD EPYC).", "Our DFT code, r²SCAN DFPT Γ-point phonons, permittivity and Born charges with their ground state (15 atoms, 3×3×3 k-mesh, further k-points of its own for the field's response): 25 s on 16 vCPUs (AMD EPYC).", "pydefect, finite-size charge corrections, 44 runs: 2 to 3 s each on 4 vCPUs, summing to 1.7 min.", "Its runs, timed or not, include those on the perfect crystal, and any on an element, but not those behind its hull of competing phases."]}}